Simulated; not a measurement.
{"formula": "Cd4ZnTe5", "space_group": "R3m", "property": "point defect", "of": {"defect": "N on Te's site", "site": ["Te", "3a", 0, 0, 0.9497]}, "method": {"name": "r²SCAN+rVV10 supercell at one k-point, searched from several starting structures in PBEsol, corrected for its size, and set against HSE06's band edges", "program": "VASP 6.6.1, with our DFT code for the band edges and the permittivity, and pydefect 0.10.1 for the correction", "known_error": "Twenty-four acceptors' levels were 0.26 eV from measured ones on average, and mostly too deep; formation energies were 0.5 eV off for Schottky and Frenkel pairs, nearly all in halides, and a like calculation of neutral oxygen vacancies was 0.8 eV off."}, "notes": ["Charges from +1 to −1 were calculated, in a supercell of 70 atoms whose images lie 12.0 Å apart. There, at one mean-value k-point, away from Γ, VASP relaxed twelve defect structures with PBEsol, and then, with r²SCAN+rVV10, the best at each charge that the defect held. A relaxation stops, often at its first step in the second functional, once it is predicted to gain under 4 meV more in the first or 8 meV in the second, and that gain is counted. One that runs out of steps may have up to 50 meV left. The size correction (after Kumagai and Oba) uses a static permittivity of 10.5 to 10.7 by axis. Of three sites it is on the one that is lowest at a charge of −1, by 0.04 and 0.21 eV in PBEsol. Its other charges were started only there, and on another site its levels may differ. Of the five sites that Te has, only three were calculated.", "N₂ is taken as no richer than at 1000 K and 1 bar, and all else is at 0 K.", "Only the nearest neighbours are listed, so longer bonds may be left out.", "The remaining notes are on the crystal's structure and ground state.", "Without spin–orbit coupling, a narrow gap in r²SCAN+rVV10 of a compound of Sb, Te, Hg or Tl can be too wide as well as too narrow.", "With spin–orbit coupling a gap in r²SCAN+rVV10 is usually too narrow, so it needn't be nearer the real one than the gap without."], "values": {"host_band_gap_eV": 1.57, "stable_charges": [0, -1], "transition_levels": [{"charges": "0/-1", "above_valence_band_eV": 0.06, "below_conduction_band_eV": 1.51, "kind": "shallow acceptor"}], "formation_energy_with_fermi_level_at_valence_band_top_eV": {"+1": 4.04, "0": 3.3, "-1": 3.37}, "formation_energy_with_fermi_level_in_mid_gap_eV": 2.58, "growth_for_these_energies": {"favours_the_defect": "most", "chemical_potentials_from_elements_at_0_K_eV": {"N": -1.03, "Te": -1.03}, "in_equilibrium_with": ["the phases into which the crystal would decompose, in its place", "elemental Cd", "N₂ gas at 1000 K and 1 bar", "solid CdTe from the Materials Project"]}}, "structure": {"cell": {"a": 4.543, "c": 55.94}, "sites": [["Cd", "3a", 0, 0, 0], ["Cd", "3a", 0, 0, 0.1969], ["Cd", "3a", 0, 0, 0.4015], ["Cd", "3a", 0, 0, 0.5985], ["Zn", "3a", 0, 0, 0.7997], ["Te", "3a", 0, 0, 0.1465], ["Te", "3a", 0, 0, 0.3512], ["Te", "3a", 0, 0, 0.5482], ["Te", "3a", 0, 0, 0.7526], ["Te", "3a", 0, 0, 0.9497]], "relaxed_in": "r²SCAN+rVV10", "starting_structure": "a calculated one from the Alexandria database"}, "ground_state": {"method": "r²SCAN+rVV10", "program": "our DFT code", "energy_above_hull_meV_per_atom": 14, "magnetic_order": "none"}, "notes_on_the_results": {"notes": ["Aligned by the mean electrostatic potential, HSE06's valence-band top lies 0.23 eV below r²SCAN+rVV10's, and its conduction-band bottom 0.20 eV above r²SCAN+rVV10's, whose gap is 1.15 eV with the supercell's settings. These values leave out spin–orbit coupling, which narrows the ground state's gap by 0.26 eV. Unless it is said below, a deep level stays put while those edges move, so its depth changes by that edge's shift.", "The level (0/−1) is shallow: no deeper state of its hole was found by a search that began in PBEsol, and a hydrogen-like model with a calculated band mass of 0.53 free-electron masses binds it by roughly 0.064 eV. No positive state was found to be stable in the gap (though the crossing (+1/−1) lies only 0.34 eV inside the valence band).", "At a charge of −1, it has 4 Cd at 2.19 Å, where Te had 4 Cd at 2.81 Å.", "At a charge of +1 it or the atoms near it can rearrange, but the best such structure that was found misses being stable by 0.74 eV where it comes nearest: it has 1 Te at 2.17 Å and 3 Cd at 2.24 Å, where Te had 4 Cd at 2.81 Å (of which 1 Cd is now 4.95 Å away), and lies 1.4 Å off the site, and one Te atom has moved 1.1 Å towards the defect's site.", "These energies put the crystal 14 meV per atom above its competing phases of other formulas, which is within the functional's error, so it is taken as level with them, which narrows the chemical potentials' range or fixes them."]}, "run_times": {"this_property": ["Our DFT code, r²SCAN single point, 2 runs (10 atoms): 5 s (25 k-points) and 25 s (128 k-points) on 4 vCPUs.", "Our DFT code, r²SCAN single point with band energies (10 atoms, 25 k-points, bands at 35 k-points): 5 s on 16 vCPUs (AMD EPYC).", "Our DFT code, r²SCAN single point with band energies, 2 runs (10 atoms): 9 s (64 k-points, bands at 4 k-points) and 12 s (25 k-points, bands at 7 k-points) on 4 vCPUs (Intel Xeon 6975P-C).", "Our DFT code, HSE06 single point with band energies (10 atoms, 49 k-points, bands at 1 k-point): 85 s on 16 vCPUs (AMD EPYC).", "Our DFT code, r²SCAN DFPT Γ-point phonons, permittivity and Born charges with their ground state (10 atoms, 100 k-points, 200-point k-mesh for the density and further k-points of its own for the field's response): 9 s on one H100 GPU.", "pydefect, finite-size charge corrections, 15 runs: 2 to 3 s each on 4 vCPUs (AMD EPYC), summing to 38 s.", "Its runs, timed or not, include those on the perfect crystal, and any on an element, but not those behind its hull of competing phases."]}}